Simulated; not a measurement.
{"series": "Responses to fields and strains: Fluorite oxides with 2 Sn on cation sites, in a cell of 32 formula units, as a (001) film at +2% strain", "what_changes": "the host", "about": "These values are gathered from the members' own records, and the series may have further members that aren't given here. A pair of members is compared in the methods that have both. The methods disagree on it if two put it in opposite orders, each by more than any stated margin, and it's otherwise too close to tell if one is within that margin. Signs are counted likewise. A percentage is null where the mean size is within the margin. Agreement between methods doesn't show that they're right.", "quantities": [{"quantity": "the polar phase's static permittivity normal to the film", "methods_and_checks": ["DFT, for one domain at 0 K, from structures that the learned potential PET-MAD proposed. Each functional has its own relaxations. Against measurements, the static permittivity of stress-free cells in r²SCAN+rVV10 had errors of −31 to +145% (8 values) in HfO2 and its alloys and −11 to +27% (6 values) in ZrO2 and its alloys."], "members": [{"member": "Hf0.5Zr0.5O2", "r²SCAN+rVV10": 26.5, "r²SCAN": 28.0, "PBEsol": 27.6, "LDA": 25.6}, {"member": "HfO2", "r²SCAN+rVV10": 24.2, "r²SCAN": 25.5, "PBEsol": 25.3, "LDA": 23.5}, {"member": "ZrO2", "r²SCAN+rVV10": 29.3, "r²SCAN": 30.6, "PBEsol": 30.2, "LDA": 28.2}], "agreement": {"margin": 0.3, "all methods": {"on_each_member's_sign": {"agree": 3, "disagree": 0}, "on_each_pair's_order": {"agree": 3, "disagree": 0}}, "r²SCAN against r²SCAN+rVV10": {"on_each_member's_sign": {"agree": 3, "disagree": 0}, "on_each_pair's_order": {"agree": 3, "disagree": 0}, "mean_difference": 1.37, "mean_absolute_difference_as_percent_of_the_mean_size": 5.1, "mean_absolute_difference_in_changes_between_members_as_percent_of_their_mean_size": 3.9}, "PBEsol against r²SCAN+rVV10": {"on_each_member's_sign": {"agree": 3, "disagree": 0}, "on_each_pair's_order": {"agree": 3, "disagree": 0}, "mean_difference": 1.03, "mean_absolute_difference_as_percent_of_the_mean_size": 3.9, "mean_absolute_difference_in_changes_between_members_as_percent_of_their_mean_size": 3.9}, "LDA against r²SCAN+rVV10": {"on_each_member's_sign": {"agree": 3, "disagree": 0}, "on_each_pair's_order": {"agree": 3, "disagree": 0}, "mean_difference": -0.9, "mean_absolute_difference_as_percent_of_the_mean_size": 3.4, "mean_absolute_difference_in_changes_between_members_as_percent_of_their_mean_size": 7.8}}}, {"quantity": "the polar phase's e33, in C/m²", "methods_and_checks": ["DFT, for one domain at 0 K, from structures that the learned potential PET-MAD proposed. Each functional has its own relaxations. Signs are for an axis along the polarisation, as counted from the fluorite structure. This quantity wasn't checked against measurements in HfO2 or ZrO2."], "members": [{"member": "Hf0.5Zr0.5O2", "r²SCAN+rVV10": -2.41, "r²SCAN": -2.41, "PBEsol": -2.33, "LDA": -2.47}, {"member": "HfO2", "r²SCAN+rVV10": -2.35, "r²SCAN": -2.37, "PBEsol": -2.27, "LDA": -2.32}, {"member": "ZrO2", "r²SCAN+rVV10": -2.43, "r²SCAN": -2.31, "PBEsol": -2.35, "LDA": -2.62}], "agreement": {"margin": 0.015, "all methods": {"on_each_member's_sign": {"agree": 3, "disagree": 0}, "on_each_pair's_order": {"agree": 1, "disagree": 2}}, "r²SCAN against r²SCAN+rVV10": {"on_each_member's_sign": {"agree": 3, "disagree": 0}, "on_each_pair's_order": {"agree": 1, "disagree": 2}, "mean_difference": 0.0333, "mean_absolute_difference_as_percent_of_the_mean_size": 1.9, "mean_absolute_difference_in_changes_between_members_as_percent_of_their_mean_size": 175.0}, "PBEsol against r²SCAN+rVV10": {"on_each_member's_sign": {"agree": 3, "disagree": 0}, "on_each_pair's_order": {"agree": 3, "disagree": 0}, "mean_difference": 0.08, "mean_absolute_difference_as_percent_of_the_mean_size": 3.3, "mean_absolute_difference_in_changes_between_members_as_percent_of_their_mean_size": 0.0}, "LDA against r²SCAN+rVV10": {"on_each_member's_sign": {"agree": 3, "disagree": 0}, "on_each_pair's_order": {"agree": 3, "disagree": 0}, "mean_difference": -0.0733, "mean_absolute_difference_as_percent_of_the_mean_size": 3.9, "mean_absolute_difference_in_changes_between_members_as_percent_of_their_mean_size": 275.0}}}, {"quantity": "the polar phase's d33 with its plane clamped, in pm/V", "methods_and_checks": ["DFT, for one domain at 0 K, from structures that the learned potential PET-MAD proposed. Each functional has its own relaxations. Signs are for an axis along the polarisation, as counted from the fluorite structure. This quantity wasn't checked against measurements in HfO2 or ZrO2."], "members": [{"member": "Hf0.5Zr0.5O2", "r²SCAN+rVV10": -6.94, "r²SCAN": -6.96, "PBEsol": -6.98, "LDA": -7.22}, {"member": "HfO2", "r²SCAN+rVV10": -6.56, "r²SCAN": -6.66, "PBEsol": -6.64, "LDA": -6.54}, {"member": "ZrO2", "r²SCAN+rVV10": -7.16, "r²SCAN": -6.76, "PBEsol": -7.21, "LDA": -7.97}], "agreement": {"margin": 0.05, "all methods": {"on_each_member's_sign": {"agree": 3, "disagree": 0}, "on_each_pair's_order": {"agree": 2, "disagree": 1}}, "r²SCAN against r²SCAN+rVV10": {"on_each_member's_sign": {"agree": 3, "disagree": 0}, "on_each_pair's_order": {"agree": 2, "disagree": 1}, "mean_difference": 0.0933, "mean_absolute_difference_as_percent_of_the_mean_size": 2.5, "mean_absolute_difference_in_changes_between_members_as_percent_of_their_mean_size": 83.3}, "PBEsol against r²SCAN+rVV10": {"on_each_member's_sign": {"agree": 3, "disagree": 0}, "on_each_pair's_order": {"agree": 3, "disagree": 0}, "mean_difference": -0.0567, "mean_absolute_difference_as_percent_of_the_mean_size": 0.8, "mean_absolute_difference_in_changes_between_members_as_percent_of_their_mean_size": 6.7}, "LDA against r²SCAN+rVV10": {"on_each_member's_sign": {"agree": 3, "disagree": 0}, "on_each_pair's_order": {"agree": 3, "disagree": 0}, "mean_difference": -0.357, "mean_absolute_difference_as_percent_of_the_mean_size": 5.4, "mean_absolute_difference_in_changes_between_members_as_percent_of_their_mean_size": 138.3}}}, {"quantity": "the monoclinic phase's static permittivity normal to the film, with its long axis (when stress-free) in the film's plane and its twofold axis in the film's plane", "methods_and_checks": ["DFT, for one domain at 0 K, from structures that the learned potential PET-MAD proposed. Each functional has its own relaxations. Against measurements, the static permittivity of stress-free cells in r²SCAN+rVV10 had errors of −31 to +145% (8 values) in HfO2 and its alloys and −11 to +27% (6 values) in ZrO2 and its alloys."], "members": [{"member": "Hf0.5Zr0.5O2", "r²SCAN+rVV10": 21.0, "r²SCAN": 21.6, "PBEsol": 22.0, "LDA": 20.8}, {"member": "HfO2", "r²SCAN+rVV10": 19.8, "r²SCAN": 20.4, "PBEsol": 20.9, "LDA": 19.9}, {"member": "ZrO2", "r²SCAN+rVV10": 22.4, "r²SCAN": 22.9, "PBEsol": 23.3, "LDA": 21.8}], "agreement": {"margin": 0.2, "all methods": {"on_each_member's_sign": {"agree": 3, "disagree": 0}, "on_each_pair's_order": {"agree": 3, "disagree": 0}}, "r²SCAN against r²SCAN+rVV10": {"on_each_member's_sign": {"agree": 3, "disagree": 0}, "on_each_pair's_order": {"agree": 3, "disagree": 0}, "mean_difference": 0.567, "mean_absolute_difference_as_percent_of_the_mean_size": 2.7, "mean_absolute_difference_in_changes_between_members_as_percent_of_their_mean_size": 3.8}, "PBEsol against r²SCAN+rVV10": {"on_each_member's_sign": {"agree": 3, "disagree": 0}, "on_each_pair's_order": {"agree": 3, "disagree": 0}, "mean_difference": 1.0, "mean_absolute_difference_as_percent_of_the_mean_size": 4.7, "mean_absolute_difference_in_changes_between_members_as_percent_of_their_mean_size": 7.7}, "LDA against r²SCAN+rVV10": {"on_each_member's_sign": {"agree": 3, "disagree": 0}, "on_each_pair's_order": {"agree": 3, "disagree": 0}, "mean_difference": -0.233, "mean_absolute_difference_as_percent_of_the_mean_size": 1.4, "mean_absolute_difference_in_changes_between_members_as_percent_of_their_mean_size": 26.9}}}]}